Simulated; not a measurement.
{"formula": "KAg2NbSe4", "space_group": "Ama2", "property": "Bader charges", "method": {"name": "r²SCAN+rVV10, with Bader's analysis of the density", "program": "our DFT code", "known_error": "In our tests on over 100 crystals, our DFT code's and VASP's mean charges of an element differed by 0.01 e in the median, and by about 0.3 e at most, in perchlorates, where our DFT code's match a calculation with all the electrons."}, "notes": ["Sites are numbered by element in the order of the structure's list, and are given only where an element's atoms differ by 0.05 e or more.", "A Bader charge is not an oxidation state: in a salt it's usually smaller, and in an alloy it also counts how the atoms share the space.", "Our own script averages the atoms' charges, and gives any maximum of the density on a bond between two like atoms of a non-metal or metalloid to those atoms.", "The remaining notes are on the crystal's structure and ground state.", "r²SCAN+rVV10 puts Cu's and Ag's filled d levels too high, so such a compound's gap is typically 0.6 to 1.1 eV too narrow, and can close."], "structure": {"cell": {"a": 7.883, "b": 19.552, "c": 6.019}, "sites": [["K", "4b", 0.25, 0.1833, 0], ["Ag", "4a", 0, 0, 0.2817], ["Ag", "4b", 0.25, 0.3809, 0.2277], ["Nb", "4b", 0.25, 0.3839, 0.7269], ["Se", "4b", 0.25, 0.2802, 0.5107], ["Se", "4b", 0.25, 0.4875, 0.4903], ["Se", "8c", -0.0076, 0.3786, 0.9548]], "relaxed_in": "r²SCAN+rVV10", "starting_structure": "a calculated one from the Materials Project"}, "values": {"mean_charges_e": {"K": 0.88, "Ag": 0.23, "Nb": 1.62, "Se": -0.74}, "charges_of_unlike_sites_e": {"Se1": -0.83, "Se2": -0.66, "Se3": -0.72}, "mean_basin_volumes_Å3": {"K": 25.2, "Ag": 22.8, "Nb": 14.9, "Se": 36.6}}, "ground_state": {"method": "r²SCAN+rVV10", "program": "our DFT code", "energy_above_hull_meV_per_atom": 21, "magnetic_order": "none"}, "run_times": {"this_property": ["Our DFT code, r²SCAN+rVV10 single point with Bader charges (16 atoms, 96 k-points): 27 s on 16 vCPUs (AMD EPYC)."]}}